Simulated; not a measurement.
{"formula": "EuAl2CmO6", "space_group": "Imm2", "property": "band gap", "method": {"name": "HSE06, without phonons or spin–orbit coupling", "program": "dft", "known_error": "We have no test on such magnets, and in our tests on four magnetic dioxides of actinides HSE06 missed the measured gap by 0.3 eV on average."}, "notes": ["The least direct gap is taken within one spin.", "HSE06 with spin–orbit coupling isn't set up here for magnets.", "Spin–orbit coupling, which is left out, splits a partly filled f shell, and may change this gap markedly.", "Coordinates of k are in the reciprocal axes of the conventional cell.", "The remaining notes are on the crystal's structure and ground state.", "Nearly all the compounds of Cm from which the hull is built are copies of like elements' compounds, so a missing competing phase is likelier than usual.", "r²SCAN can make the volume of a compound of divalent Eu 5% too small. It also binds trivalent Eu too weakly, by about 0.6 eV for each Eu atom beyond its usual error, in our test against measurement.", "r²SCAN can choose the wrong magnetic order in a metal."], "caution": "The crystal's structure or ground state is in some doubt; see the notes after the results.", "values": {"band_gap_eV": 1.95, "gap_type": "indirect", "valence_top_at": "Γ", "conduction_bottom_at": "zone-boundary point k = (0, 1, 0)", "least_direct_gap_eV": 2.28, "least_direct_gap_at": "zone-boundary point k = (0, 0.5, 0.5)", "band_gap_with_spin_orbit_eV": null}, "structure": {"cell": {"a": 5.275, "b": 7.446, "c": 5.33}, "sites": [["Eu", "2a", 0, 0, 0], ["Al", "4d", 0, 0.2499, 0.4945], ["Cm", "2b", 0, 0.5, 0.9888], ["O", "2a", 0, 0, 0.5606], ["O", "2b", 0, 0.5, 0.4276], ["O", "8e", 0.2498, 0.2857, 0.745]], "relaxed_in": "r²SCAN", "starting_structure": "a guess, made by putting other elements into another crystal's structure, with its cell estimated from like compounds, by learned potentials and a fit to DFT's volumes"}, "ground_state": {"method": "r²SCAN", "program": "dft", "energy_above_hull_meV_per_atom": 8, "band_gap_eV": 0.0, "band_gap_with_spin_orbit_eV": 0.0, "magnetic_order": "ferromagnetic", "kind_of_order_is_decided_in_this_method": false}, "notes_on_the_results": {"notes": ["Both edges belong to the majority spin.", "The structure was relaxed as a metal's, since r²SCAN leaves it no gap.", "The remaining notes are on the crystal's structure and ground state.", "Its Eu has a moment of about 6 μB, which marks it as trivalent, or nearly so. The real trivalent ion has no moment in its ground state, since its orbital moment, which is left out here, cancels its spin. r²SCAN also puts its one empty majority-spin 4f level at or just above the Fermi level, which closes any real gap or makes it far too narrow.", "The magnetic order is undecided, since the lowest states are too close to rank with confidence.", "r²SCAN puts europium's filled 4f states too high, which often closes a gap, and then makes its magnetic order unreliable. In that functional the crystal's electrons nearly fill whole bands, so the real one may well be a semiconductor.", "Spin–orbit coupling takes the ground state's density of states at the Fermi level from 0.27 to 0.35 per eV per atom."]}, "run_times": {"this_property": ["HSE06 single point with band energies (10 atoms, 5×5×5 k-mesh, bands at 5 k-points, spin-polarised): 3.4 min on 16 vCPUs (Intel Xeon)."]}}